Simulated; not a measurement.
{"formula": "ZrFeAl3", "space_group": "Pnma", "property": "magnetic ground state among collinear orders", "method": {"name": "r²SCAN", "program": "dft", "known_error": "On metals of V to Ni other than oxides and halides in our tests, it told rightly whether a magnet has a net moment or is an antiferromagnet in 82 of 96, made strong magnets' net moments 14% too large on average, and gave moments to 13 of 22 that have no magnetic order. Its competing phases and elements may have used any of our builds. Put on one zero, their energies agreed within 0.13 meV per atom in nine of ten, but about one magnetic run in fifty ended in another state."}, "notes": ["The moments are spins alone, and a site's is that within a sphere whose radius is about 0.4 of its atom's shortest bond.", "r²SCAN puts the magnetic metals Cr, Fe and Co too low in energy beside many of their compounds, so one that has been made can seem unstable, most of all where that element is among its competing phases.", "Plain r²SCAN's moments in the antiferromagnetic metals that we tested were about right where the measured ones are large, but 1 to 2 μB too high where those are about 2 μB or less. Plain r²SCAN also gives moments, small or large, to many metals that have no magnetic order."], "caution": "Some of these results are doubtful; see the notes after them.", "structure": {"cell": {"a": 8.164, "b": 3.893, "c": 10.323}, "sites": [["Zr", "4c", 0.2027, 0.25, 0.0129], ["Fe", "4c", 0.1319, 0.25, 0.3605], ["Al", "4c", 0.0452, 0.25, 0.5856], ["Al", "4c", 0.3362, 0.25, 0.7204], ["Al", "4c", 0.4095, 0.25, 0.2936]], "relaxed_in": "r²SCAN", "starting_structure": "a guess, made by putting other elements into a known structure and scaling its cell"}, "values": {"magnetic_order": "antiferromagnetic", "kind_of_order_is_decided_in_this_method": true, "net_moment_μB_per_formula_unit": 0.0, "site_moments_μB": {"Fe": [1.82, -1.82]}, "list_of_orders": [{"order": "spins opposed in none of the Fe–Fe pairs at 3.85 Å, all at 4.08 Å and none at 4.67 Å", "energy_meV_per_magnetic_atom": -46}, {"order": "the ground state's order (spins opposed in all of the Fe–Fe pairs at 3.85 Å, half at 4.08 Å and none at 4.67 Å)", "energy_meV_per_magnetic_atom": -44}, {"order": "spins opposed in none of the Fe–Fe pairs at 3.85 Å, all at 4.08 Å and half at 4.67 Å", "energy_meV_per_magnetic_atom": -41}, {"order": "spins opposed in all of the Fe–Fe pairs at 3.85 Å, half at 4.08 Å and half at 4.67 Å", "energy_meV_per_magnetic_atom": -7.2}, {"order": "parallel spins", "energy_meV_per_magnetic_atom": 0}]}, "ground_state": {"method": "r²SCAN", "program": "dft", "energy_above_hull_meV_per_atom": 144}, "notes_on_the_results": {"notes": ["By their coarse meshes of k-points, the list's energies can be several meV off.", "Spins are opposed in all of the Fe–Fe pairs at 3.89 Å and in half at 4.09 Å. The spins form (010) layers 1.9 Å apart, two up and two down.", "This is the lowest state found from 16 collinear starts. The list's distances and energies, per Fe, are from rougher runs with fewer k-points, on the structure relaxed from parallel spins. With the two compared states relaxed and with the full k-points, this state lies 59 meV per Fe below parallel spins. The order that is lowest in the list has no final run to set against this one, so the pattern of the opposed spins is in doubt. The list leaves out further states, from −5.8 up."]}}